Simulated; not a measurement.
{"formula": "Cs2NaDyBr6", "space_group": "Fm-3m", "property": "relaxed structure and formation energy", "method": {"name": "r²SCAN+rVV10", "program": "our DFT code"}, "notes": ["A learned potential took the relaxation's first steps, and DFT finished it. No distortion of lower symmetry was looked for, except any that an order of spins or orbitals brings, so the crystal may be unstable against one.", "The hull is built from a list of measured and predicted phases of these elements, in the same method. Most of those were relaxed by a learned potential and then loosely by DFT, which in a few left the potential's cell as it was.", "Our list of phases has no other structure of this formula, so none was compared.", "Dy is calculated as trivalent, with its 4f electrons held in the core, so their moment and levels are left out. Its PAW file is pslibrary's, regenerated with an added f projector that was set by agreement with VASP.", "Holding 4f in the core leaves false steps in formation energy from one lanthanide to the next. The energy above the hull mostly cancels these steps. A frozen 4f shell overstates the lanthanides' contraction. In our r²SCAN tests against measured cells, insulators' volumes were typically 2% too large with Pr or Nd and 1 to 2% too small with Dy to Tm, against 0.5% too large with Y, La or Lu.", "The gap in r²SCAN+rVV10 is usually too narrow, but the 4f levels that are left out, above all Pr's and Tb's, can really lie inside a wide gap, and make the real one narrower still."], "values": {"formation_energy_eV_per_atom": -2.106, "energy_above_hull_meV_per_atom": 0, "band_gap_eV": 4.8, "gap_is_direct": true, "least_direct_gap_eV": 4.8, "density_g_per_cm3": 4.4, "volume_Å3_per_atom": 35.15, "magnetic_order_without_4f_moments": "none", "dimensions_of_bonding": 3, "is_polar": false, "nearest_neighbours_Å": {"Dy–Br": 2.76, "Na–Br": 2.84, "Cs–Br": 3.96}, "neighbours": {"Cs": "12 Br at 3.96 Å [CsBr₁₂ cuboctahedron]", "Na": "6 Br at 2.84 Å [NaBr₆ octahedron]", "Dy": "6 Br at 2.76 Å [DyBr₆ octahedron]", "Br": "1 Dy at 2.76 Å, 1 Na at 2.84 Å and 4 Cs at 3.96 Å"}, "lowest_mixture_of_other_formulas": [{"formula": "Cs3Dy2Br9", "space_group": "R-3c", "share_of_atoms": 0.467, "formation_energy_eV_per_atom": -2.173, "structure_is_by_analogy": true}, {"formula": "Cs3DyBr6", "space_group": "C2/c", "share_of_atoms": 0.333, "formation_energy_eV_per_atom": -2.154, "structure_is_by_analogy": true}, {"formula": "NaBr", "space_group": "Fm-3m", "share_of_atoms": 0.2, "formation_energy_eV_per_atom": -1.8, "structure_is_from": "the Materials Project"}], "energy_above_that_mixture_meV_per_atom": -14}, "structure": {"cell": {"a": 11.203}, "sites": [["Cs", "8c", 0.25, 0.25, 0.25], ["Na", "4a", 0, 0, 0], ["Dy", "4b", 0.5, 0.5, 0.5], ["Br", "24e", 0.2534, 0, 0]], "relaxed_in": "r²SCAN+rVV10", "before_relaxation": {"source": "a calculated one from the Open Quantum Materials Database", "space_group": "Fm-3m", "cell": {"a": 11.464}, "sites": [["Cs", "8c", 0.25, 0.25, 0.25], ["Na", "4a", 0, 0, 0], ["Dy", "4b", 0.5, 0.5, 0.5], ["Br", "24e", 0.2566, 0, 0]]}}, "notes_on_the_results": {"notes": ["Through its 6 Br, Na shares corners with 6 Dy. Through its 6 Br, Dy shares corners with 6 Na. That count leaves out Cs.", "The formation energy is relative to bcc Cs, bcc Na, hcp Dy (taken without spin, though weak 5d moments would lower that metal by about 20 meV per atom in r²SCAN with 4f frozen) and solid Br₂.", "The relaxed crystal is itself among the listed phases, one built by analogy with a form of Cs₂NaYBr₆.", "No moments survive from a start with parallel spins.", "The band gap is direct, at Γ."], "on_the_method": {"known_error": "On compounds with a large volume per atom in our tests, it missed measured formation enthalpies by 0.06 eV per atom and volumes by 1.7% on average. Its competing phases and elements may have used any of our builds. Put on one zero, their energies agreed within 0.13 meV per atom in nine of ten, but about one magnetic run in fifty ended in another state."}}, "run_times": {"relaxation_and_ground_state": ["The learned potential PET-OMat, first guess at the structure, which DFT may not use (10 atoms): 9 s on 4 vCPUs (AMD EPYC).", "Our DFT code, r²SCAN+rVV10 single point (10 atoms, 3×3×3 k-mesh, spin-polarised): 8 s on 4 vCPUs (Intel Xeon).", "Our DFT code, r²SCAN+rVV10 relaxation (10 atoms, 3×3×3 k-mesh, 6 steps): 13 s on 4 vCPUs (Intel Xeon).", "Our DFT code, r²SCAN+rVV10 relaxation (10 atoms, 5×5×5 k-mesh, 2 steps): 11 s on 16 vCPUs (Intel Xeon).", "Our DFT code, r²SCAN+rVV10 single point with band energies, 2 runs (10 atoms, 3×3×3 k-mesh): 6 s (bands at 20 k-points) and 8 s (bands at 2 k-points) on 4 vCPUs.", "Together these used 5.9 vCPU-minutes."]}}